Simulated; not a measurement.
{"formula": "CsTmCdTe3", "space_group": "Cmcm", "property": "the band gap in the modified Becke–Johnson potential, a semilocal stand-in for a hybrid", "method": {"name": "the mBJ potential, starting from the crystal as relaxed in r²SCAN+rVV10", "program": "VASP 6.6.1", "run_in": "mBJ", "in_general": "Tran and Blaha's potential (2009) is made for gaps. It is self-consistent on the ground state's structure and magnetic order, without spin–orbit coupling. In our tests against measured gaps, it erred by 0.2 eV without bias for 29 common s–p semiconductors, where r²SCAN was 0.55 too low. mBJ averaged 0.7 too low for wide-gap insulators, 0.4 for empty d shells and 1.3 for copper(I). Open d shells can be far off. VASP gives the potential and its levels, and our own scripts find the band edges.", "caveats": ["The authors of mBJ fitted its two parameters to the measured band gaps of 23 solids, and this crystal may have been among them.", "Our PAW files hold the 4f electrons of Tm in the core, as those of a trivalent ion, so its 4f moments and levels are left out unless a method treats that shell by name."]}, "values": {"band_gap_in_mBJ_in_eV": 2.22, "excess_of_the_least_direct_gap_over_the_band_gap_in_mBJ_in_eV": 0.04}, "structure": {"cell": {"a": 4.453, "b": 16.736, "c": 11.683}, "sites": [["Cs", "4c", 0, 0.2509, 0.25], ["Tm", "4a", 0, 0, 0], ["Cd", "4c", 0, 0.5418, 0.25], ["Te", "4c", 0, 0.9363, 0.25], ["Te", "8f", 0, 0.3766, 0.5427]], "relaxed_in": "r²SCAN+rVV10", "starting_structure": "a measured one from the Crystallography Open Database"}, "notes_on_the_results": {"notes": ["Band gap in mBJ, by VASP, on the structure that r²SCAN+rVV10 gave: 2.22 eV, indirect, from Γ to the zone-boundary point k = (0, 1, 0). The least direct gap is 2.26 eV, at Γ. Here k is in the reciprocal axes of the conventional cell.", "The potential's strength c, which follows from the cell's mean of |∇ρ|/ρ, is 1.23. Becke and Johnson's own potential has c = 1.", "Band gap in r²SCAN+rVV10 itself, by our DFT code in the ground state: 1.84 eV, indirect, from Γ to the zone-boundary point k = (0, 1, 0)."]}, "run_times": {"this_calculation": ["VASP, mBJ ground state and band-edge search (12 atoms, 24 k-points): 5.0 min on 16 vCPUs (AMD EPYC)."]}}